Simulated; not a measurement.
{"formula": "PbVO3Cl", "space_group": "Pnma", "property": "each d shell's own U and V, and the gap and moments with them", "method": {"name": "linear response for U and V, starting from the crystal as relaxed in r²SCAN+rVV10", "program": "dft", "settings": {"element": "V"}, "run_in": "PBEsol+U+V", "as_run": ["The DFT code calculated U and V by linear response in PBEsol, without spin and with no atom moved, and repeated that until they were self-consistent."], "by_quantity": ["band gap: PBEsol with its own U and V"], "in_general": "U, the repulsion within a d shell, and V, that with the ligands' p shells, come from their occupations' response to shifted levels, self-consistently in PBEsol, on the ground state's structure and magnetic order. A U belongs to its functional and orbitals, here the 2+ ions'. Gaps missed measured ones by 0.7 eV on average. A 3d oxide's valence top can be falsely O p, as in LiCoO₂. The DFT code calculates the states, their responses and each U and V. Our own scripts take means, gaps and orbitals' shares from its outputs, and the middle of any V that it gives only as a range.", "caveats": ["U and V are calculated, but the orbitals on which they act were chosen here partly for giving gaps nearer to some measured ones, perhaps including this crystal's."]}, "notes": ["The DFT code calculated U and V by linear response in PBEsol, without spin and with no atom moved, and repeated that until they were self-consistent."], "values": {"mean_U_by_linear_response_in_eV": 6.53, "mean_V_to_the_ligands_by_linear_response_in_eV": 1.18, "band_gap_by_PBEsol+U+V_in_eV": 3.29, "largest_moment_of_an_atom_by_PBEsol+U+V_in_μB": 0, "d_share_of_the_valence-band_top_by_PBEsol+U+V_in_%": 2}, "structure": {"cell": {"a": 10.026, "b": 5.247, "c": 7.093}, "sites": [["Pb", "4c", 0.1743, 0.25, 0.1051], ["V", "4c", 0.0287, 0.25, 0.5684], ["O", "4c", 0.1404, 0.25, 0.7313], ["O", "8d", 0.0894, 0.0061, 0.3875], ["Cl", "4c", 0.3951, 0.25, 0.4461]], "relaxed_in": "r²SCAN+rVV10", "starting_structure": "a measured one from the Crystallography Open Database"}, "notes_on_the_results": {"notes": ["U: V 6.53 eV. V: V–O 1.29 eV at 1.61 Å and 1.08 eV at 1.91 Å, with 1.23 eV at lengths between.", "Raising the d levels of one V atom drives electrons out of its shell at 0.467 per eV with the potential held, and at 0.121 once the other electrons have responded. U is roughly the difference of those two rates' reciprocals.", "Occupations of the natural d orbitals, out of 1: V, 3.05 electrons, 0.38, 0.36, 0.31 × 2, 0.16 of each spin.", "Band gap: U and V give 3.29 eV, the same U alone gives 2.86 eV, and plain PBEsol gives 2.00 eV.", "Within 0.3 eV of the k-mesh's band edges, the valence band is 51% Cl p, 29% O p and 18% other orbitals, and the conduction band 78% V d and 12% O p. Here d is counted on the 2+ ions' orbitals, and the other orbitals are all the rest, such as s bands and the other cations' empty shells."]}, "run_times": {"this_calculation": ["PBEsol+U+V self-consistent Hubbard parameters by DFPT with ground states and bands (24 atoms, 4 k-points, 4-point q-mesh): 3.2 min on 16 vCPUs (AMD EPYC)."]}}